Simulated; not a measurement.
{"formula": "CaLaAuSe3", "space_group": "P2_1/m", "property": "spin–orbit splittings at the band edges", "method": {"name": "r²SCAN with spin–orbit coupling", "program": "dft", "known_error": "In our tests on 11 semiconductors with no atom heavier than tellurium, r²SCAN's split-off energies were typically 5% under the measured ones (in Carrier and Wei, arXiv:cond-mat/0403409), while its gaps are usually too narrow, and its spin splittings have had only one test against measurement (Sakano et al., arXiv:1205.3005)."}, "notes": ["The bands, and so the gap, were made self-consistent with spin–orbit coupling, with no atom moved.", "The crystal has an inversion, which with time reversal keeps every level twofold, so no band's spins are split.", "The ground state's gap with the coupling is from another run, whose band edges were sought in another way."], "caution": "The crystal's structure or ground state is in some doubt; see the notes after the results.", "values": {"r²SCAN_gap_without_the_coupling_eV": 0.11, "r²SCAN_gap_with_the_coupling_eV": 0.07, "valence_top_at": "Γ", "conduction_bottom_at": "Γ", "valence_spin_splitting_meV": 0, "valence_spin_splitting_coefficient_α_eV_Å": 0, "conduction_spin_splitting_meV": 0, "conduction_spin_splitting_coefficient_α_eV_Å": 0}, "structure": {"cell": {"a": 7.907, "b": 4.137, "c": 9.89, "beta": 103.64}, "sites": [["Ca", "2e", 0.2635, 0.25, 0.2974], ["La", "2e", 0.7052, 0.25, 0.1655], ["Au", "2e", 0.1193, 0.25, 0.5731], ["Se", "2e", 0.0202, 0.25, 0.8109], ["Se", "2e", 0.5766, 0.25, 0.8542], ["Se", "2e", 0.6867, 0.25, 0.468]], "relaxed_in": "r²SCAN+rVV10", "starting_structure": "a calculated one from the Open Quantum Materials Database"}, "ground_state": {"method": "r²SCAN+rVV10", "program": "dft", "energy_above_hull_meV_per_atom": 136, "magnetic_order": "none"}, "notes_on_the_results": {"notes": ["Without the coupling, neither edge is a threefold level that lies clear of the other bands, so no split-off energy is given.", "The remaining notes are on the crystal's structure and ground state.", "In r²SCAN+rVV10, a gap as narrow as this crystal's is often half the real one, or less."]}, "run_times": {"this_property": ["r²SCAN single point, 2 runs (12 atoms): 8 s (30 k-points) and 36 s (120 k-points) on 4 vCPUs.", "r²SCAN single point with band energies (12 atoms, 84 k-points, bands at 141 k-points): 8 s on 16 vCPUs (AMD EPYC).", "r²SCAN single point with band energies (12 atoms, 84 k-points, bands at 5 k-points): 20 s on 4 vCPUs (Intel Xeon).", "r²SCAN+SOC single point with band energies (12 atoms, 48 k-points, with a search for the band edges over many further k-points): 21 s on 16 vCPUs (AMD EPYC).", "Together these used 12 vCPU-minutes."]}}